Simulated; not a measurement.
{"formula": "AgPd2Br6", "space_group": "C2/c", "property": "Bader charges", "method": {"name": "r²SCAN+rVV10, with Bader's analysis of the density", "program": "our DFT code", "known_error": "In our tests on over 100 crystals, our DFT code's and VASP's mean charges of an element differed by 0.01 e in the median, and by about 0.3 e at most, in perchlorates, where our DFT code's match a calculation with all the electrons."}, "notes": ["Sites are numbered by element in the order of the structure's list, and are given only where an element's atoms differ by 0.05 e or more.", "A Bader charge is not an oxidation state: in a salt it's usually smaller, and in an alloy it also counts how the atoms share the space.", "Our own script averages the atoms' charges, and gives any maximum of the density on a bond between two like atoms of a non-metal or metalloid to those atoms.", "The remaining notes are on the crystal's structure and ground state.", "r²SCAN+rVV10 can choose the wrong magnetic order, or give one to a crystal that really has none."], "caution": "The crystal's structure or ground state is in some doubt; see the notes after the results.", "structure": {"cell": {"a": 14.444, "b": 10.781, "c": 7.052, "beta": 120.76}, "sites": [["Ag", "4e", 0, -0.0106, 0.25], ["Pd", "8f", 0.2483, 0.0848, 0.3672], ["Br", "8f", 0.1292, 0.1844, 0.0112], ["Br", "8f", 0.1323, 0.1661, 0.4973], ["Br", "8f", 0.133, 0.5082, 0.2653]], "relaxed_in": "r²SCAN+rVV10", "starting_structure": "a calculated one from the Alexandria database"}, "values": {"mean_charges_e": {"Ag": 0.57, "Pd": 0.52, "Br": -0.27}, "charges_of_unlike_sites_e": {"Br1": -0.29, "Br2": -0.28, "Br3": -0.24}, "mean_basin_volumes_Å3": {"Ag": 18.6, "Pd": 17.8, "Br": 30.3}}, "ground_state": {"method": "r²SCAN+rVV10", "program": "our DFT code", "energy_above_hull_meV_per_atom": 47, "magnetic_order": "antiferromagnetic"}, "notes_on_the_results": {"notes": ["The remaining notes are on the crystal's structure and ground state.", "The crystal's relaxation moved far from the starting structure.", "In r²SCAN+rVV10, a gap as narrow as this crystal's is often half the real one, or less."]}, "run_times": {"this_property": ["Our DFT code, r²SCAN+rVV10 single point with Bader charges (36 atoms, 96 k-points, spin-polarised): 4.4 min on 16 vCPUs (Intel Xeon)."]}}